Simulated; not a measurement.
{"formula": "NaAgAl2S4", "space_group": "I-42m", "property": "effective masses", "method": {"name": "r²SCAN without spin–orbit coupling or phonons, as the bare bands' conductivity masses, averaged over each edge's carriers at 300 K", "program": "The DFT code and BoltzTraP2 26.3.1", "known_error": "In our tests against HSE06 with spin–orbit coupling, r²SCAN's mean masses were 8% off for the electrons of 12 semiconductors and 13% off for the holes of nine, which were mostly too light."}, "notes": ["A carrier's mass is the harmonic mean over directions.", "The distance to the next band is the least at one k-point, among the states within 0.1 eV of the edge.", "Coordinates of k are in the reciprocal axes of the conventional cell.", "The remaining notes are on the crystal's structure and ground state.", "r²SCAN puts Cu's and Ag's filled d levels too high, so such a compound's gap is typically 0.6 to 1.1 eV too narrow, and can close."], "structure": {"cell": {"a": 5.258, "c": 12.646}, "sites": [["Na", "2a", 0, 0, 0], ["Ag", "2b", 0, 0, 0.5], ["Al", "4d", 0, 0.5, 0.25], ["S", "8i", 0.2436, 0.2436, 0.3536]], "relaxed_in": "r²SCAN", "starting_structure": "a calculated one from the Alexandria database"}, "values": {"electron_mass_mₑ": 0.3, "electron_masses_by_direction_mₑ": {"in the ab plane": 0.29, "along c": 0.35}, "electron_density_of_states_mass_mₑ": 0.3, "effective_density_of_conduction_states_at_300_K_per_cm3": 4.1e+18, "conduction_bottom_at": "Γ", "distance_to_the_next_conduction_band_eV": 0.8, "hole_mass_mₑ": 1.7, "hole_masses_by_direction_mₑ": {"in the ab plane": 1.2, "along c": 8.8}, "hole_density_of_states_mass_mₑ": 7.4, "effective_density_of_valence_states_at_300_K_per_cm3": 5e+20, "valence_top_at": "zone-boundary point k = (0.5, 0.5, 0)", "distance_to_the_next_valence_band_eV": 0.0}, "ground_state": {"method": "r²SCAN", "program": "dft", "energy_above_hull_meV_per_atom": 53, "magnetic_order": "none"}, "run_times": {"this_property": ["r²SCAN single point with band energies, 2 runs (8 atoms, 75 k-points): 8 s (bands at 1 k-point) and 13 s (bands at 38 k-points) on 4 vCPUs (Intel Xeon).", "r²SCAN single point with band energies, 5 runs (8 atoms, 75 k-points): from 9 s (bands at 209 k-points) to 14 s (bands at 320 k-points) on 16 vCPUs (Intel Xeon), summing to 56 s.", "BoltzTraP2, band interpolation and Boltzmann transport (8 atoms, 3 bands, 648 irreducible k-points): 15 s on 4 vCPUs (AMD EPYC).", "Together these used 17 vCPU-minutes."]}}